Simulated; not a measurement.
{"formula": "HgTe", "space_group": "F-43m", "property": "the optical frequencies, with the atoms that move in each", "method": {"name": "lattice dynamics at Γ, starting from the crystal as relaxed in rVV10", "program": "VASP 6.6.1", "run_in": "rVV10", "as_run": ["VASP calculated the vibrations at Γ from displacements in rVV10, for the relaxed crystal."], "in_general": "The harmonic frequencies at the zone centre of the primitive cell are calculated in the ground state's own method and magnetic order, for a metal or an insulator. They leave out the longitudinal shift, anharmonicity and the rest of the zone, so they can't show that a crystal is stable. Against 15 or more crystals' measurements, r²SCAN's and HSE06's highest frequency was typically 2 or 3% off, more if soft. Our DFT code gives the force constants, or VASP the forces on displaced atoms, from which our own scripts take them. The scripts impose the crystal's symmetry and the acoustic sum rule, and find the modes."}, "notes": ["VASP calculated the vibrations at Γ from displacements in rVV10, for the relaxed crystal."], "values": {"lowest_optical_vibration_at_Γ_in_cm⁻¹": 100, "highest_vibration_at_Γ_without_the_longitudinal_shift_in_cm⁻¹": 100}, "structure": {"cell": {"a": 6.675}, "sites": [["Hg", "4a", 0, 0, 0], ["Te", "4c", 0.25, 0.25, 0.25]], "relaxed_in": "rVV10", "starting_structure": "a measured one from the Crystallography Open Database"}, "notes_on_the_results": {"notes": ["Optical vibrations at Γ in cm⁻¹: 100 (×3). Its kinetic energy is 61% Te and 39% Hg.", "Each element's frequency in cm⁻¹, if one of its atoms moved in every primitive cell, all in step, with the other atoms held, as a root mean square over sites and directions: Hg 62 and Te 78. The root mean square of all the frequencies at Γ, with the three acoustic ones as zero, is 70 cm⁻¹."]}, "run_times": {"this_calculation": ["VASP, rVV10 forces in one displaced cell for Γ phonons, 2 runs (2 atoms, 14×14×14 k-mesh): 1.9 to 2.1 min each on 16 vCPUs (AMD EPYC)."]}}